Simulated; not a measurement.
{"formula": "CoV2O6", "space_group": "C2/c", "property": "magnetic ordering temperature, exchange couplings and magnons", "method": {"name": "r²SCAN+U (U = 2.3 eV on Co and 1 eV on V) fit to collinear orders' energies, with a classical Monte Carlo", "program": "The DFT code and UppASD 6.0.2", "known_error": "On oxides and fluorides with a U it was mostly too low, and came within a quarter of the measured ordering temperature for 7 of 9 in our first test but only 1 of 11 in a second, where it gave 0.1 to 2 times the measured one, and it was far too high for a ferromagnetic iodide."}, "notes": ["These values belong to the calculated collinear order, which may well not be the real one, and another order would have others.", "The couplings are from the energies of collinear orders, with the relaxed crystal held. 14 runs were made, in cells of up to 36 atoms. The k-meshes have 18 to 36 points.", "The Curie–Weiss temperature is much rougher than an ordering temperature, and can have the wrong sign where couplings compete.", "A coupling's neighbours are the number of such pairs that an atom of its first site has, on average.", "With the same couplings, quantum spins S would have mean-field and Curie–Weiss temperatures (S + 1)/S times as large as these classical ones.", "With a U the couplings and magnons may still be too strong. Classical spins order too low, which can hide that in the temperature.", "The remaining notes are on the crystal's structure and ground state.", "In our tests on oxides, the gap in r²SCAN with a U missed measured ones by 0.5 eV on average, and was about as often too wide as too narrow.", "r²SCAN+U can choose the wrong magnetic order, or give one to a crystal that really has none."], "caution": "Some of these results are doubtful; see the notes after them.", "values": {"curie_temperature_K": 3.1, "mean_field_temperature_K": 5.5, "curie_weiss_temperature_K": 5.5, "model_keeps_the_order": true, "magnon_bandwidth_meV": 2.1, "spin_wave_stiffness_meV_Å2": 2.3, "exchange_stiffness_pJ_per_m": 0.02, "mean_spins_with_what_they_induce_μB": {"Co": 3.0}, "chief_couplings": [{"pair": "Co–Co", "distance_Å": 3.28, "neighbours": 2, "J_meV": 0.52}, {"pair": "Co–Co", "distance_Å": 5.6, "neighbours": 2, "J_meV": 0.26}, {"pair": "Co–Co", "distance_Å": 5.78, "neighbours": 2, "J_meV": -0.07}]}, "structure": {"cell": {"a": 9.936, "b": 8.926, "c": 5.78, "beta": 110.71}, "sites": [["Co", "4e", 0, 0.0868, 0.25], ["V", "8f", 0.2048, 0.4084, 0.2406], ["O", "8f", 0.1143, 0.0819, 0.6432], ["O", "8f", 0.1404, 0.4919, 0.9448], ["O", "8f", 0.148, 0.2338, 0.2215]], "relaxed_in": "r²SCAN+U (U = 2.3 eV on Co and 1 eV on V)", "starting_structure": "a calculated one from the Alexandria database"}, "ground_state": {"method": "r²SCAN+U", "program": "dft", "energy_above_hull_meV_per_atom": 0, "magnetic_order": "ferromagnetic", "kind_of_order_is_decided_in_this_method": false}, "notes_on_the_results": {"notes": ["They are fitted to E = −Σ J e·e over pairs of unit vectors, so a positive J favours parallel spins. There are 5 couplings, out to 7.2 Å, which take in those of longer bonds. Of the couplings, 2 are too small to tell from none, and taken as none. The fit misses the energies by 0.05 meV per spin, where those energies span 1.6 meV per spin. So large a misfit could hide weak couplings that matter, so the results are rough.", "All of one atom's couplings add up to: Co +1.43 meV.", "In the model this order is stable against every small turn, so no spiral, canting or other order lies lower.", "The magnons are from linear spin-wave theory without anisotropy. Their stiffness is the geometric mean of three principal values that run from 1.2 to 4.1 meV Å².", "The remaining notes are on the crystal's structure and ground state.", "The magnetic order is undecided, since the lowest states are too close to rank with confidence.", "The gap depends on the order: in r²SCAN+U and on the same k-points, another state, with opposed spins and no net moment, has a gap that is 0.07 eV wider."]}, "run_times": {"this_property": ["r²SCAN+U single point, 2 runs (18 atoms, 36 k-points, spin-polarised): 16 to 31 s each on 4 vCPUs (AMD EPYC).", "r²SCAN+U single point, 12 runs (36 atoms, spin-polarised): from 13 s (18 k-points) to 29 s (24 k-points) on 16 vCPUs (AMD EPYC), summing to 4.2 min.", "UppASD, classical Heisenberg Monte Carlo temperature scan with the model's ground state and spin waves (2 spins and 6 couplings per cell, supercells of some thousands of spins): 15 s on 16 vCPUs (Intel Xeon).", "Together these used 74 vCPU-minutes."]}}